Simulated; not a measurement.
{"formula": "BaCa2CoF8", "space_group": "P2/m", "property": "altermagnetism and spin splitting", "method": {"name": "r²SCAN+U (U = 2.3 eV on Co)", "program": "dft", "known_error": "Its classing of a given order agreed with a second analysis for all 137 antiferromagnets in our tests, so it is as sure as the calculated order and structure."}, "notes": ["These values belong to the calculated collinear order, which may well not be the real one, and another order would have others.", "The remaining notes are on the crystal's structure and ground state.", "In our tests on five chlorides and bromides, the gap in r²SCAN with a U was up to 1.5 eV too narrow. We have tested no fluoride, whose gap may be several eV too narrow.", "r²SCAN+U can choose the wrong magnetic order, or give one to a crystal that really has none."], "caution": "The crystal's structure or ground state is in some doubt; see the notes after the results.", "values": {"is_altermagnet": false, "largest_spin_moment_within_a_sphere_μB": 2.7}, "structure": {"cell": {"a": 4.071, "b": 7.652, "c": 5.507, "beta": 94.52}, "sites": [["Ba", "1a", 0, 0, 0], ["Ca", "2l", 0.5, 0.2705, 0.5], ["Co", "1b", 0, 0.5, 0], ["F", "2m", 0.4787, 0, 0.7197], ["F", "2n", 0.4419, 0.5, 0.2317], ["F", "4o", 0.0334, 0.2876, 0.747]], "relaxed_in": "r²SCAN+U (U = 2.3 eV on Co)", "starting_structure": "a calculated one from the Alexandria database"}, "ground_state": {"method": "r²SCAN+U", "program": "dft", "energy_above_hull_meV_per_atom": 102, "magnetic_order": "antiferromagnetic"}, "notes_on_the_results": {"notes": ["In the calculated order, spins are opposed in all of the Co–Co pairs at 4.07 Å and in all at 5.51 Å. The real crystal's pattern can be another.", "It isn't an altermagnet, since a translation takes one spin's atoms to the other's, which makes the two spins' bands the same at every k-point. None of the orders that were searched is one.", "The remaining notes are on the crystal's structure and ground state.", "The crystal's relaxation moved far from the starting structure.", "The crystal's relaxation began in space group P-1 with 12 atoms in the primitive cell, and ended within 0.03 Å of the higher symmetry of space group P2/m."]}}